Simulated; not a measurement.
{"formula": "PtAg7", "space_group": "Fm-3m", "property": "phonon-limited electrical resistivity", "method": {"name": "Harmonic phonons and their coupling to the electrons by linear response in r²SCAN, without spin–orbit coupling, and then the Boltzmann equation, whose result our own script scales to the converged plasma energy", "program": "dft", "known_error": "In our tests it gave 0.35 to 1.6 times the measured resistivities of 37 compounds, and typically 0.85 times."}, "notes": ["Its metals are perfectly ordered here, and a real alloy of them may not be. The resistivity is the ordered model's. Scattering by disorder is left out, and can far outweigh the phonons', so the disordered alloy's may be many times higher.", "The mesh of phonons stands for a supercell 12 Å wide. The electrons' smearing of 0.4 eV, with which the phonons were calculated, can hide a weak charge-density wave. For the sums over the Fermi surface, the phonons and their coupling were interpolated onto a much denser mesh.", "The wire is a square one along an edge of the cubic cell, whose walls scatter every electron diffusely. Wires in other directions may differ: in our two tests on cubic metals, they gave up to 7% more in NiAl, and about twice as much in ReO₃.", "Spin–orbit coupling is left out, which may matter with Pt.", "In our tests on 20 superconductors, λ in r²SCAN was typically 1.5 times the value inferred from experiment."], "caution": "Some of these results are doubtful; see the notes after them.", "values": {"resistivity_300K_microohm_cm": 2.6, "resistivity_rise_300K_percent_per_K": 0.35, "resistivity_77K_microohm_cm": 0.5, "resistivity_of_8nm_wire_along_best_of_three_axes_300K_microohm_cm": 21, "current_weighted_mean_free_path_300K_nm": 57, "drude_lifetime_300K_fs": 46, "electronic_thermal_conductivity_by_wiedemann_franz_300K_W_per_m_K": 280, "plasma_energy_eV": 6.4, "root_mean_square_fermi_speed_1e6_m_per_s": 1.14, "states_of_both_spins_at_fermi_level_per_eV_per_atom": 0.2, "electron_phonon_coupling_lambda": 0.1, "transport_electron_phonon_coupling": 0.09, "phonon_energy_below_which_half_of_the_transport_coupling_lies_meV": 13, "phonon_energy_below_which_half_of_the_resistivity_at_77K_lies_meV": 12}, "structure": {"cell": {"a": 8.146}, "sites": [["Pt", "4a", 0, 0, 0], ["Ag", "4b", 0.5, 0.5, 0.5], ["Ag", "24d", 0, 0.25, 0.25]], "relaxed_in": "r²SCAN", "starting_structure": "a calculated one from the Alexandria database"}, "ground_state": {"method": "r²SCAN", "program": "dft", "energy_above_hull_meV_per_atom": 0, "magnetic_order": "none"}, "notes_on_the_results": {"notes": ["In μΩ cm, the resistivity is 1207 times the transport coupling, λ_tr, over the square of the plasma energy in eV, times 0.98 for how fully 300 K excites the phonons, and times 1.01 for the rest: the current favours the states that scatter least, and the bands change within kT of the Fermi level. The rise with temperature and the value at 77 K are by Ziman's formula, which at 77 K lay 10 to 80% above the full Boltzmann equation in our tests.", "The mean free path isn't scaled to the converged plasma energy, and its convergence with the mesh for the Fermi surface wasn't checked. With an eighth of the points on the mesh for the Fermi surface, the resistivity comes out 4% lower, and the wire's differs by under 1%. The full mesh's density of states is within 3% of the converged one. The phonons' own mesh wasn't refined."]}, "run_times": {"this_property": ["r²SCAN single point, 2 runs (8 atoms): 7 s (4×4×4 k-mesh) and 19 s (9×9×9 k-mesh) on 4 vCPUs (Intel Xeon).", "r²SCAN relaxation (8 atoms, 7×7×7 k-mesh, 2 steps): 14 s on 4 vCPUs (Intel Xeon).", "r²SCAN DFPT electron–phonon coupling with its ground state, Boltzmann resistivity and Eliashberg equations (8 atoms, 6×6×6 k-mesh, 2×2×2 q-mesh, 18×18×18 fine k- and q-mesh): 20 min on 16 vCPUs (Intel Xeon).", "Together these used 5.5 vCPU-hours."]}}